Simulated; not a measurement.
{"title": "Infrared bands before and after a step. B₂H₆(g) → BH₃* + BH₃(g), at two bonded surface atoms (bare Ge and bare Ge) on otherwise H-covered Si(110)", "sort": "dissociative adsorption", "process": "epitaxy on Si from the vapour, or its doping, pretreatment or contamination", "equation": "B₂H₆(g) → BH₃* + BH₃(g)", "surface": "H-covered Si(110): unreconstructed. Each dangling bond bears H, except at the reacting site. The site is two bonded surface atoms (Ge and Ge), which are bare. What it costs to uncover a site isn't counted. In the equation, * marks a group on the surface.", "molecules": ["diborane"], "series": [{"series": "dissociative adsorption, as the site's atoms change (reaction: B₂H₆(g) → BH₃* + BH₃(g); crystal: Si; face: (110); cover of the other sites: H; site: two bonded surface atoms)", "what_changes": "the site's atoms", "here": "at two bonded surface atoms (bare Ge and bare Ge)"}, {"series": "dissociative adsorption, as the face changes (reaction: B₂H₆(g) → BH₃* + BH₃(g); crystal: Si; cover of the other sites: H; site's atoms: Ge and Ge)", "what_changes": "the face", "here": "(110), at two bonded surface atoms (bare Ge and bare Ge)"}, {"series": "dissociative adsorption, as the reaction changes (crystal: Si; face: (110); cover of the other sites: H; at two bonded surface atoms (bare Ge and bare Ge))", "what_changes": "the reaction", "here": "B₂H₆(g) → BH₃* + BH₃(g)"}], "method": {"structures": "The slab has 5 atomic layers, and was built at the bulk's r²SCAN+rVV10 lattice constants. Its lowest layer is held, as is the underside's ending of H. The top's reconstruction and cover were chosen, and weren't tested against others. A learned potential (or in a few steps a rule) proposed the step's product, and r²SCAN+rVV10 in our DFT code relaxed it and the surface before the step. Lower forms may exist. The periodic cell is 11.53 by 10.87 Å at 90°, with about 10 Å of vacuum along z. For this record each method relaxed all but the 24 held atoms again, in that same cell, by our quasi-Newton optimiser on VASP's forces, to 0.015 eV/Å unless a doubt says otherwise.", "dft": "Plane-wave PAW DFT in VASP 6.6.1, with a cutoff of 520 eV, a 2×2 mesh of k-points shifted from Γ by 0.5 and 0.5 of a step, Gaussian smearing of 0.02 eV, a dipole correction, and no spin unless a note says so. A value is r²SCAN+rVV10's unless it names another method.", "vibrations": "Each method's force constants are from central differences of its forces, at ±0.03 Å, or ±0.015 Å for an H on C, N, O, F or another H. Only the atoms whose positions are listed move: the added and the reacting groups, some other groups whose bond to H the step stretches, shortens or turns, and some of the atoms that hold them. The others are held in place, and atoms that a translation of the slab relates share their constants.", "bands": "A band gathers nearby modes with one assignment, and gives their summed intensity and their mean wavenumber, weighted by the intensities of r²SCAN+rVV10's modes. Another method's modes, and those with every moving H replaced by D, are matched by overlap, and left out where that is poor. Modes under 300 cm⁻¹ aren't given, nor the slab's own, nor most that are dark because like groups move out of phase. A band's coupling is the kinetic energy that the held neighbours would have as free masses, as a share of its own. It's stated from 4%, where the band is less sure, and the band is left out from 8%, or from 30% for a ligand's own motion. Some that are given still lie among the slab's own phonons, and would mix with them.", "assignments": "Our code makes the assignments, by each bond's share of the potential energy and the bends' kinetic energies. Shares are rough for bends, and for bonds in a ring or a bridge, so a name with a share under half is unsure too. “On” lists a group's bonded neighbours, and a dash says nothing of a bond's order. Symmetric and antisymmetric compare a bridge's bonds to like atoms, and otherwise the like bonds of the atom that is named first. A force constant is the Cartesian one between the bond's two atoms, along the bond, and not a valence one.", "intensities": "An intensity is the usual double-harmonic one, per mole of cells, for only the named directions of the field. The normal one is from the slope of the whole cell's dipole, so it includes the slab's screening, and is that for a field in the vacuum. That slope is found from the forces in fields of ±0.1 V/Å. The in-plane one sums both directions, from PBEsol's Born charges by perturbation theory, with no dipole correction. These are rough on so few k-points, and what their sum misses zero by is taken off the slab's own heavy atoms. ", "anharmonicity": "“With anharmonicity” is an estimate for stretches of H, which takes each bond as a Morse oscillator whose exponent is from DFT's forces at ±0.06 Å, with one exponent for all of a carbon's H. It's rough for hydrogen-bonded groups."}, "known_errors": ["Against 31 measured bands of groups on semiconductors, r²SCAN+rVV10's wavenumbers (with anharmonicity for stretches of H, and otherwise harmonic) are a median 0.6% off, or 12 cm⁻¹, with 12 too high. 30 are within 6%, and the worst is 7% off. Of 23 differences of 20 cm⁻¹ or more between like bands, 23 have the right sign, and their median error is 30%. That passed our marks, which were a median of 2.5%, nine in ten within 6%, four signs in five, and differences to 50%.", "Intensities weren't checked on surfaces. In 21 measured bands of 8 small gases, r²SCAN+rVV10's are a median 18% off, and lie between 0.7 and 1.6 times the measured ones, which are themselves unsure by 10 to 20%.", "On 10 structures, letting one more shell of atoms move moved the bands above 1200 cm⁻¹ by a median of under 0.1% (at most 0.9%), and moved or split the lower ones by a median 0.7% (at most 7.4%). The former's intensities of over 10 km/mol changed by a median of under 1% (at most 87%).", "On 10 structures, a cutoff of 800 eV with finer grids (or on a metal a finer k-mesh and semicore shells) moved the bands above 1200 cm⁻¹ by a median 0.4% (at most 0.9%), and moved or split the lower ones by a median 0.2% (at most 2.1%). The former's intensities of over 10 km/mol changed by a median 3% (at most 25%).", "Wavenumbers are unscaled, and are for this one structure at rest, with its periodic images moving in phase. Overtones, Fermi resonances, line widths, temperature, other conformers and sites, and coupling to groups that are held are all left out."], "before_the_step": {"moving_atoms": "SiH", "modes_given": "3 of 6", "bands": [{"assignment": "Si–H stretch of SiH on Ge and two Si", "at": "Si4", "modes": 1, "harmonic_per_cm": {"r²SCAN+rVV10": 2129, "rev-vdW-DF2": 2049, "PBEsol": 2061}, "with_anharmonicity_per_cm": 2048, "harmonic_with_D_per_cm": 1531, "bond_Å": {"r²SCAN+rVV10": 1.497, "rev-vdW-DF2": 1.511, "PBEsol": 1.513}, "force_constant_eV_per_Å2": 15.6}, {"assignment": "bend of SiH on Ge and two Si", "at": "Si4", "modes": 2, "harmonic_per_cm": {"r²SCAN+rVV10": 620, "rev-vdW-DF2": 595, "PBEsol": 583}, "range_per_cm": [609, 639], "harmonic_with_D_per_cm": 459, "normal_intensity_km_per_mol": {"r²SCAN+rVV10": 1.3, "rev-vdW-DF2": 1.3, "PBEsol": 0.9}, "in_plane_intensity_km_per_mol": {"PBEsol": 510}}], "agreement": "rev-vdW-DF2's wavenumbers lie a mean 3.9% below r²SCAN+rVV10's. PBEsol's wavenumbers lie a mean 4.6% below r²SCAN+rVV10's.", "positions_Å": "Si4 1.92 2.67 13.63; H75 1.83 3.59 14.81"}, "after_the_step": {"moving_atoms": "BGe₂SiH₄", "modes_given": "13 of 24", "bands": [{"assignment": "antisymmetric B–H stretch of BH₂ on two Ge", "at": "B83", "modes": 1, "harmonic_per_cm": {"r²SCAN+rVV10": 2658, "rev-vdW-DF2": 2597, "PBEsol": 2591}, "with_anharmonicity_per_cm": 2556, "harmonic_with_D_per_cm": 1992, "normal_intensity_km_per_mol": {"r²SCAN+rVV10": 1.4, "rev-vdW-DF2": 2.0, "PBEsol": 1.5}, "in_plane_intensity_km_per_mol": {"PBEsol": 36}, "bond_Å": {"r²SCAN+rVV10": 1.192, "rev-vdW-DF2": 1.2, "PBEsol": 1.205}, "force_constant_eV_per_Å2": 22.0}, {"assignment": "symmetric B–H stretch of BH₂ on two Ge", "at": "B83", "modes": 1, "harmonic_per_cm": {"r²SCAN+rVV10": 2541, "rev-vdW-DF2": 2485, "PBEsol": 2477}, "with_anharmonicity_per_cm": 2439, "harmonic_with_D_per_cm": 1831, "normal_intensity_km_per_mol": {"r²SCAN+rVV10": 19, "rev-vdW-DF2": 15, "PBEsol": 12}, "in_plane_intensity_km_per_mol": {"PBEsol": 2.0}, "bond_Å": {"r²SCAN+rVV10": 1.193, "rev-vdW-DF2": 1.201, "PBEsol": 1.206}, "force_constant_eV_per_Å2": 21.9}, {"assignment": "Si–H stretch of SiH on Ge and two Si", "at": "Si4", "modes": 1, "harmonic_per_cm": {"r²SCAN+rVV10": 2152, "rev-vdW-DF2": 2069, "PBEsol": 2084}, "with_anharmonicity_per_cm": 2073, "harmonic_with_D_per_cm": 1547, "bond_Å": {"r²SCAN+rVV10": 1.494, "rev-vdW-DF2": 1.508, "PBEsol": 1.508}, "force_constant_eV_per_Å2": 15.9}, {"assignment": "symmetric stretch of H on B and Ge", "at": "H86", "modes": 1, "harmonic_per_cm": {"r²SCAN+rVV10": 1562, "rev-vdW-DF2": 1701, "PBEsol": 1695}, "harmonic_with_D_per_cm": 1129, "normal_intensity_km_per_mol": {"r²SCAN+rVV10": 0.1, "rev-vdW-DF2": 6.2, "PBEsol": 3.1}}, {"assignment": "antisymmetric stretch of H on B and Ge", "at": "H86", "modes": 1, "harmonic_per_cm": {"r²SCAN+rVV10": 1389, "rev-vdW-DF2": 1289, "PBEsol": 1305}, "harmonic_with_D_per_cm": 986}, {"assignment": "scissor of BH₂ on two Ge", "at": "B83", "modes": 1, "harmonic_per_cm": {"r²SCAN+rVV10": 1067, "rev-vdW-DF2": 1037, "PBEsol": 1010}, "harmonic_with_D_per_cm": 793}, {"assignment": "twist of BH₂ on two Ge", "at": "B83", "share_percent": 46, "mixed_with": "wag of H on B and Ge (41%)", "modes": 1, "harmonic_per_cm": {"r²SCAN+rVV10": 948, "rev-vdW-DF2": 945, "PBEsol": 908}, "harmonic_with_D_per_cm": 686, "normal_intensity_km_per_mol": {"r²SCAN+rVV10": 0.6, "rev-vdW-DF2": 1.6, "PBEsol": 0.8}}, {"assignment": "wag of BH₂ on two Ge", "at": "B83", "modes": 1, "harmonic_per_cm": {"r²SCAN+rVV10": 714, "rev-vdW-DF2": 673, "PBEsol": 676}, "harmonic_with_D_per_cm": 536, "normal_intensity_km_per_mol": {"r²SCAN+rVV10": 1.4, "rev-vdW-DF2": 0.1, "PBEsol": 0.2}}, {"assignment": "bend of SiH on Ge and two Si", "at": "Si4", "modes": 2, "harmonic_per_cm": {"r²SCAN+rVV10": 633, "rev-vdW-DF2": 606, "PBEsol": 588}, "range_per_cm": [618, 646], "harmonic_with_D_per_cm": 473, "normal_intensity_km_per_mol": {"r²SCAN+rVV10": 0.8, "rev-vdW-DF2": 1.0, "PBEsol": 0.8}}, {"assignment": "rock of BH₂ on two Ge", "at": "B83", "share_percent": 58, "mixed_with": "twist of BH₂ on two Ge (24%)", "modes": 1, "harmonic_per_cm": {"r²SCAN+rVV10": 629, "rev-vdW-DF2": 608, "PBEsol": 588}, "harmonic_with_D_per_cm": 476, "normal_intensity_km_per_mol": {"r²SCAN+rVV10": 0.7, "rev-vdW-DF2": 0.4, "PBEsol": 0.4}}, {"assignment": "wag of H on B and Ge", "at": "H86", "share_percent": 42, "mixed_with": "rock of BH₂ on two Ge (21%); twist of BH₂ on two Ge (20%)", "modes": 1, "harmonic_per_cm": {"r²SCAN+rVV10": 466, "rev-vdW-DF2": 415}, "harmonic_with_D_per_cm": 340, "normal_intensity_km_per_mol": {"r²SCAN+rVV10": 0.0, "rev-vdW-DF2": 0.0}}, {"assignment": "symmetric Ge–B stretch of BH₂ on two Ge", "at": "B83", "modes": 1, "harmonic_per_cm": {"r²SCAN+rVV10": 442, "rev-vdW-DF2": 386}, "harmonic_with_D_per_cm": 423, "normal_intensity_km_per_mol": {"r²SCAN+rVV10": 0.4, "rev-vdW-DF2": 0.5}, "bond_Å": {"r²SCAN+rVV10": 2.187, "rev-vdW-DF2": 2.24, "PBEsol": 2.181}, "force_constant_eV_per_Å2": 4.9}], "strongest_left_out_for_their_coupling": ["antisymmetric Ge–B stretch of BH₂ on two Ge"], "agreement": "rev-vdW-DF2's wavenumbers lie a mean 3.9% below r²SCAN+rVV10's, and it agrees on the order of 10 of 10 pairs of bands 20 to 200 cm⁻¹ apart. PBEsol's wavenumbers lie a mean 3.4% below r²SCAN+rVV10's, and it agrees on the order of 5 of 5 pairs of bands 20 to 200 cm⁻¹ apart.", "positions_Å": "Ge2 3.67 1.18 13.86; Si4 1.89 2.74 13.59; Ge5 5.70 2.48 13.36; H75 1.85 3.62 14.79; B83 4.85 2.03 15.45; H86 5.62 3.07 14.99; H87 5.62 1.31 16.00; H88 4.04 2.69 16.03"}, "difference_spectrum": {"about": "r²SCAN+rVV10's harmonic spectrum of the moving groups alone, after the step less before, for a field along the normal, with Gaussian lines 20 cm⁻¹ wide at half height. These are its largest peaks above 1130 cm⁻¹ that come from the bands given, each as the km/mol of one line of the same height. A band that only shifts makes a loss beside a gain, though one of the two can be too low or too weak to be listed. Gases aren't included. Nor are any groups that were held, whose intensities can change by as much or more, as an adsorbate screens or turns them.", "peaks": [{"per_cm": 2658, "gain": 1.4, "mostly": "antisymmetric B–H stretch of BH₂ on two Ge"}, {"per_cm": 2541, "gain": 19, "mostly": "symmetric B–H stretch of BH₂ on two Ge"}, {"per_cm": 2153, "mostly": "Si–H stretch of SiH on Ge and two Si"}, {"per_cm": 2128, "mostly": "Si–H stretch of SiH on Ge and two Si"}, {"per_cm": 1389, "mostly": "antisymmetric stretch of H on B and Ge"}], "held_groups": "By PBEsol's forces in fields of ±0.1 V/Å, and with each bond as a local mode, the held bonds' stretches' summed normal intensity goes from 65 to 54 km/mol for 9 Si–H."}, "run_times": ["r²SCAN+rVV10 relaxation in VASP, after a rough warm-up in PBEsol, 2 runs (82 to 86 atoms): 681 to 776 s each on 32 vCPUs (Intel Xeon).", "r²SCAN+rVV10 force constants and dipole derivatives by finite differences in VASP, after a rough warm-up in PBEsol, 3 runs (82 to 86 atoms): 1,496 to 6,171 s each on 32 vCPUs (AMD EPYC, Intel Xeon).", "r²SCAN+rVV10 forces in two fields along the normal in VASP, after a rough warm-up in PBEsol, 2 runs (82 to 86 atoms): 462 to 567 s each on 32 vCPUs (AMD EPYC, Intel Xeon).", "rev-vdW-DF2 relaxation in VASP, after a rough warm-up in PBEsol, 2 runs (82 to 86 atoms): 658 to 1,759 s each on 16 vCPUs (AMD EPYC).", "rev-vdW-DF2 force constants and dipole derivatives by finite differences in VASP, after a rough warm-up in PBEsol, 2 runs (82 to 86 atoms): 2,779 to 8,396 s each on 16 vCPUs (AMD EPYC).", "rev-vdW-DF2 forces in two fields along the normal in VASP, after a rough warm-up in PBEsol, 2 runs (82 to 86 atoms): 529 to 530 s each on 16 vCPUs (AMD EPYC, Intel Xeon).", "PBEsol relaxation in VASP, after a rough warm-up in PBEsol, 2 runs (82 to 86 atoms): 452 to 511 s each on 16 vCPUs (AMD EPYC, Intel Xeon).", "PBEsol force constants and dipole derivatives by finite differences in VASP, after a rough warm-up in PBEsol, 2 runs (82 to 86 atoms): 1,174 to 4,212 s each on 16 vCPUs (AMD EPYC).", "PBEsol Born charges by perturbation theory in VASP, after a rough warm-up in PBEsol, 2 runs (82 to 86 atoms): 1,235 to 1,851 s each on 16 vCPUs (AMD EPYC, Intel Xeon).", "PBEsol forces in two fields along the normal in VASP, after a rough warm-up in PBEsol, 2 runs (82 to 86 atoms): 333 to 451 s each on 16 vCPUs (AMD EPYC)."]}